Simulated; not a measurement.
{"formula": "Zn2GeSiP4", "space_group": "I-4", "property": "effective masses", "method": {"name": "r²SCAN without spin–orbit coupling or phonons, as the bare bands' conductivity masses, averaged over each edge's carriers at 300 K", "program": "The DFT code and BoltzTraP2 26.3.1", "known_error": "In our tests against HSE06 with spin–orbit coupling, r²SCAN's mean masses were 8% off for the electrons of 12 semiconductors and 13% off for the holes of nine, which were mostly too light."}, "notes": ["A carrier's mass is the harmonic mean over directions.", "The distance to the next band is the least at one k-point, among the states within 0.1 eV of the edge.", "Coordinates of k are in the reciprocal axes of the conventional cell.", "The remaining notes are on the crystal's structure and ground state.", "The gap in r²SCAN is typically 20 to 30% too narrow, by our tests."], "values": {"electron_mass_mₑ": 0.59, "electron_masses_by_direction_mₑ": {"in the ab plane": 0.81, "along c": 0.38}, "electron_density_of_states_mass_mₑ": 0.6, "effective_density_of_conduction_states_at_300_K_per_cm3": 1.2e+19, "conduction_bottom_at": "zone-boundary point k = (0, 0, 1)", "distance_to_the_next_conduction_band_eV": 0.32, "hole_mass_mₑ": 0.45, "hole_masses_by_direction_mₑ": {"in the ab plane": 0.47, "along c": 0.42}, "hole_density_of_states_mass_mₑ": 0.7, "effective_density_of_valence_states_at_300_K_per_cm3": 1.5e+19, "valence_top_at": "Γ", "distance_to_the_next_valence_band_eV": 0.0}, "structure": {"cell": {"a": 5.412, "c": 10.595}, "sites": [["Zn", "2a", 0, 0, 0], ["Zn", "2c", 0, 0.5, 0.25], ["Ge", "2b", 0, 0, 0.5], ["Si", "2d", 0, 0.5, 0.75], ["P", "8g", 0.2395, 0.2562, 0.6277]], "relaxed_in": "r²SCAN", "starting_structure": "a calculated one from the Open Quantum Materials Database"}, "ground_state": {"method": "r²SCAN", "program": "dft", "energy_above_hull_meV_per_atom": 0, "magnetic_order": "none"}, "run_times": {"this_property": ["r²SCAN single point with band energies, 2 runs (8 atoms, 75 k-points): 9 s (bands at 67 k-points) and 22 s (bands at 109 k-points) on 4 vCPUs (AMD EPYC).", "r²SCAN single point with band energies, 4 runs (8 atoms, 75 k-points): from 9 s (bands at 296 k-points) to 18 s (bands at 320 k-points) on 16 vCPUs (AMD EPYC), summing to 50 s.", "BoltzTraP2, band interpolation and Boltzmann transport (8 atoms, 6 bands, 695 irreducible k-points): 35 s on 4 vCPUs (AMD EPYC).", "Together these used 18 vCPU-minutes."]}}